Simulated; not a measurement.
{"material": "amorphous SiO₂/largely crystalline HfO₂ with an oxide layer of 50% Ti and 50% U", "family": "dipole layers between amorphous silica and largely crystalline hafnia", "design": {"dopant": "U", "codopant": "Ti", "share": 50}, "added_cations_1e14_per_cm2": {"Ti": 3.63, "U": 3.63}, "method": "Learned potentials made this structure. NEP89 quenched the two films, and PET-MAD relaxed them, and then, with every mass set to 25 u, melted the middle of the stack at 5000 K, held it at 3200 K for 4.5 ps, cooled it to 1400 K in 9 ps and then to 100 K, and relaxed it. r²SCAN at 500 eV (PAW, Γ point, dipole correction) then relaxed it for up to 12 steps, towards 0.12 eV/Å. Atoms tagged 0 stayed where the potentials put them, and those tagged 2 moved as one body. The undoped stacks' and crystalline oxides' values were calculated beforehand in the DFT code, with the same PAW files. A threshold shift is the vacuum step of a blank, which is the same stack with a layer of HfO₂, less this stack's.", "check_against_measurements": "This method missed its check: for six elements, differences between mean shifts were 0.32 V off, where 0.25 was allowed and predicting no change gives 0.44. That supports a large change's direction, and not its size. The other quantities are unchecked. Measured with Ti alone, in other stacks: about +0.25 V for 1 nm of its oxide (Maeng et al., Applied Physics Letters 96, 082905, 2010). No measured shift was compared for U.", "limits": "There is no silicon channel, gate metal or fixed charge, and the layer was put at the interface by hand. The potentials have no explicit long-range electrostatics. PET-MAD's energies favour large dipoles more than r²SCAN's do, so it probably exaggerates differences between layers. The slab's free faces can set its gap. The melt's height is fixed by an assumed volume for each oxide, which the added thickness mostly repeats.", "note": "This is one small glass. Its step scatters from glass to glass by 0.6 to 1.2 V, depending on the layer, so only the mean of many is a prediction. A state's shares are as the DFT code divides it among the atoms, and another division would give other shares.", "zero_of_the_shifts": "The blank only adds HfO₂ to HfO₂, which should shift nothing, yet its vacuum step lies 0.26 ± 0.05 V from that of the stack with no layer, for an unknown cause. So the zero of these shifts is unsure by about that much, and those from the blank were mostly more negative than the measured ones. This layer's mean shift is negative from the blank and positive from the stack with no layer, so the calculation doesn't show which way it moves a threshold.", "threshold_shift_of_all_cells_V": {"mean": -0.193, "standard_error": 0.068, "cells": 116, "mean_from_the_stack_with_no_layer": 0.072}, "r2SCAN": {"vacuum_step_hafnia_less_silica_eV": -2.038, "slab_gap_eV": 1.756, "highest_filled_state_shares": {"Si": 0.0, "O": 0.89, "Hf": 0.02, "Ti": 0.0, "U": 0.08}, "lowest_empty_state_shares": {"Si": 0.0, "O": 0.16, "Hf": 0.01, "Ti": 0.01, "U": 0.82}, "threshold_shift_V": 1.076, "largest_force_left_eV_per_angstrom": 0.075, "dopants": {"Ti": {"effective_coordination_number": 4.46, "oxygen_bond_angstrom": 1.857, "share_of_its_oxygens_on_Si": 0.22, "share_of_its_oxygens_on_Hf": 0.61}, "U": {"effective_coordination_number": 4.99, "oxygen_bond_angstrom": 2.052, "share_of_its_oxygens_on_Si": 0.05, "share_of_its_oxygens_on_Hf": 0.76}}, "Si_O_Si_bridges": 45, "oxygens_on_one_Si": 6, "O_O_bonds": 0}, "structure_from_the_learned_potentials": {"cell_angstrom": [10.5, 10.5, 30.0], "elements": "Si O Si O O Si Si O Si O O O O Si O Si O O O O Si O Si O O Si Si Si O O O O Si O O Si O O O Si O O O Si O Si O O O O O O O Si Si O O O O O O O Si Si Si O Si O O Si O O Hf Hf Hf Hf Hf O O O Hf Hf O Hf Hf O O O O O O Hf O O O O O O Hf Hf O Hf O O O O O O Hf O O O Hf O Hf O Hf Hf O O O O O Hf O Hf O O O O O Hf Hf O Hf Hf O O O O O O O O O Ti O O O U O O O O O O O U O O O U U O O O Ti O Ti O Ti O", "tags": "1111001010010000000001011110000101010010101000101011001100011111111100112221222221112211211212121111121211121212221211212212121212211221211121221111111111111111111111111111", "positions_angstrom": [[7.017, 4.761, 9.268], [5.208, 2.287, 11.97], [1.293, 1.695, 11.309], [2.498, 9.36, 14.148], [0.617, 8.298, 5.927], [5.634, 7.336, 8.607], [5.247, 3.876, 11.558], [6.863, 6.361, 9.057], [2.608, 7.968, 13.322], [8.092, 10.269, 8.003], [0.619, 5.64, 6.062], [5.019, 7.97, 9.93], [3.835, 1.949, 5.436], [0.667, 4.243, 6.893], [4.625, 6.351, 7.781], [8.202, 0.136, 6.409], [4.425, 3.103, 7.678], [7.179, 9.641, 5.597], [0.771, 4.534, 8.491], [8.822, 2.155, 8.637], [4.677, 1.736, 8.516], [5.667, 4.122, 9.971], [8.435, 2.931, 7.27], [2.726, 9.231, 9.816], [6.453, 4.584, 12.377], [2.199, 4.579, 11.68], [4.123, 1.255, 11.366], [1.352, 7.004, 6.523], [7.817, 1.752, 6.286], [5.42, 7.312, 5.435], [9.778, 3.491, 6.57], [0.243, 9.124, 10.545], [3.579, 0.453, 6.08], [8.211, 2.673, 12.193], [2.006, 3.444, 6.46], [4.004, 8.886, 10.767], [9.753, 10.49, 5.928], [1.272, 7.04, 8.156], [3.675, 8.084, 12.106], [5.799, 8.831, 6.001], [4.732, 10.271, 11.221], [2.869, 7.014, 5.974], [2.659, 1.217, 12.097], [7.788, 0.97, 9.052], [6.238, 1.427, 8.84], [0.658, 9.84, 6.424], [8.19, 4.554, 10.374], [2.009, 0.063, 5.87], [10.372, 6.579, 10.356], [0.725, 9.852, 8.034], [8.18, 0.598, 10.563], [8.282, 0.227, 13.13], [3.978, 0.544, 7.658], [3.627, 3.347, 6.282], [0.024, 7.798, 11.458], [1.245, 0.949, 9.882], [5.976, 8.555, 7.594], [4.214, 4.76, 5.683], [7.401, 4.099, 7.793], [1.446, 3.272, 11.071], [1.221, 7.6, 12.543], [3.85, 1.851, 9.879], [8.001, 4.253, 11.974], [0.995, 5.933, 9.35], [8.786, 1.2, 11.958], [3.791, 4.435, 11.95], [1.256, 9.876, 9.548], [9.032, 5.06, 12.894], [4.566, 9.791, 5.519], [4.319, 6.324, 6.179], [10.416, 1.304, 12.06], [2.177, 5.641, 10.425], [6.85, 4.395, 23.033], [9.438, 2.641, 24.132], [4.187, 9.644, 24.124], [8.578, 2.632, 16.288], [9.44, 9.641, 24.129], [8.291, 0.895, 24.557], [5.441, 6.142, 22.548], [2.719, 6.144, 22.744], [1.604, 4.394, 23.036], [5.147, 6.172, 20.35], [6.748, 6.057, 19.059], [0.07, 9.487, 20.447], [9.437, 6.14, 24.131], [5.481, 4.397, 24.508], [6.623, 7.864, 20.931], [1.307, 4.354, 20.92], [0.231, 7.896, 24.498], [9.276, 4.56, 20.432], [3.944, 0.636, 20.262], [1.604, 7.895, 23.028], [4.017, 4.44, 20.762], [8.289, 4.394, 24.56], [4.212, 4.077, 16.386], [0.23, 4.39, 24.505], [4.155, 7.913, 20.319], [1.229, 2.694, 18.84], [0.037, 6.242, 20.413], [2.563, 0.991, 18.795], [6.537, 0.976, 20.701], [6.853, 7.889, 23.029], [5.566, 6.604, 16.006], [2.716, 2.646, 22.748], [4.024, 8.544, 16.578], [9.126, 9.47, 18.714], [5.406, 10.045, 15.063], [0.192, 2.636, 22.55], [5.247, 2.726, 20.367], [7.971, 6.14, 22.738], [1.284, 7.862, 20.932], [5.438, 2.652, 22.548], [6.854, 0.894, 23.03], [2.716, 9.645, 22.736], [2.63, 4.417, 19.273], [5.48, 0.896, 24.496], [7.865, 0.646, 18.954], [0.017, 9.976, 17.06], [8.29, 7.887, 24.557], [6.766, 3.112, 15.611], [7.966, 2.646, 22.743], [3.04, 7.898, 24.555], [6.226, 3.208, 18.602], [4.187, 2.646, 24.134], [9.274, 7.888, 20.715], [1.601, 0.894, 23.03], [6.925, 1.006, 17.118], [3.04, 0.893, 24.555], [3.142, 6.84, 14.355], [0.189, 9.645, 22.544], [5.481, 7.895, 24.501], [5.17, 9.559, 20.468], [3.319, 10.326, 15.671], [3.04, 4.398, 24.565], [4.189, 6.145, 24.134], [7.856, 7.81, 19.25], [5.44, 9.64, 22.541], [8.442, 2.568, 19.481], [0.572, 8.013, 17.075], [6.582, 4.276, 20.887], [0.196, 6.14, 22.551], [1.31, 1.063, 20.884], [0.23, 0.889, 24.504], [7.963, 9.642, 22.747], [6.487, 9.479, 18.89], [10.346, 4.741, 14.106], [9.339, 0.676, 20.585], [1.151, 5.752, 18.81], [4.084, 1.658, 15.209], [6.262, 8.876, 16.202], [1.222, 9.953, 18.892], [9.676, 9.609, 15.288], [2.005, 5.683, 16.555], [1.707, 0.488, 16.671], [9.24, 8.062, 12.386], [10.14, 5.884, 15.48], [3.968, 5.805, 18.589], [3.77, 6.267, 16.318], [4.142, 0.6, 17.536], [8.636, 4.156, 17.507], [9.44, 1.195, 17.485], [5.209, 2.405, 16.712], [10.322, 2.561, 20.39], [3.753, 2.769, 18.833], [9.876, 3.17, 14.907], [1.405, 4.836, 13.074], [8.744, 9.111, 13.811], [7.28, 8.365, 14.467], [7.812, 4.422, 19.134], [7.546, 7.899, 17.116], [0.161, 6.348, 17.206], [9.328, 6.484, 18.618]]}, "structure_after_r2SCAN": {"cell_angstrom": [10.5, 10.5, 30.0], "elements": "Si O Si O O Si Si O Si O O O O Si O Si O O O O Si O Si O O Si Si Si O O O O Si O O Si O O O Si O O O Si O Si O O O O O O O Si Si O O O O O O O Si Si Si O Si O O Si O O Hf Hf Hf Hf Hf O O O Hf Hf O Hf Hf O O O O O O Hf O O O O O O Hf Hf O Hf O O O O O O Hf O O O Hf O Hf O Hf Hf O O O O O Hf O Hf O O O O O Hf Hf O Hf Hf O O O O O O O O O Ti O O O U O O O O O O O U O O O U U O O O Ti O Ti O Ti O", "tags": "1111001010010000000001011110000101010010101000101011001100011111111100112221222221112211211212121111121211121212221211212212121212211221211121221111111111111111111111111111", "positions_angstrom": [[7.016, 4.763, 9.245], [5.217, 2.288, 11.989], [1.327, 1.702, 11.267], [2.254, 9.306, 13.96], [0.617, 8.298, 5.927], [5.634, 7.336, 8.607], [5.271, 3.869, 11.538], [6.863, 6.361, 9.057], [2.4, 7.898, 13.183], [8.092, 10.269, 8.003], [0.619, 5.64, 6.062], [5.046, 7.97, 9.95], [3.835, 1.949, 5.436], [0.667, 4.243, 6.893], [4.625, 6.351, 7.781], [8.202, 0.136, 6.409], [4.425, 3.103, 7.678], [7.179, 9.641, 5.597], [0.771, 4.534, 8.491], [8.822, 2.155, 8.637], [4.677, 1.736, 8.516], [5.688, 4.095, 9.956], [8.435, 2.931, 7.27], [2.78, 9.258, 9.729], [6.468, 4.603, 12.352], [2.228, 4.564, 11.611], [4.138, 1.244, 11.383], [1.352, 7.004, 6.523], [7.817, 1.752, 6.286], [5.42, 7.312, 5.435], [9.778, 3.491, 6.57], [0.315, 9.098, 10.532], [3.579, 0.453, 6.08], [8.241, 2.727, 12.148], [2.006, 3.444, 6.46], [3.988, 8.876, 10.74], [9.753, 10.49, 5.928], [1.272, 7.04, 8.156], [3.491, 8.026, 12.003], [5.799, 8.831, 6.001], [4.705, 10.234, 11.298], [2.869, 7.014, 5.974], [2.666, 1.23, 12.099], [7.788, 0.97, 9.052], [6.238, 1.427, 8.84], [0.658, 9.84, 6.424], [8.207, 4.57, 10.327], [2.009, 0.063, 5.87], [10.275, 6.557, 10.253], [0.725, 9.852, 8.034], [8.187, 0.604, 10.57], [8.326, 0.353, 13.164], [3.978, 0.544, 7.658], [3.627, 3.347, 6.282], [-0.102, 7.767, 11.345], [1.276, 0.937, 9.863], [5.976, 8.555, 7.594], [4.214, 4.76, 5.683], [7.401, 4.099, 7.793], [1.505, 3.265, 10.972], [0.996, 7.456, 12.509], [3.874, 1.826, 9.896], [8.012, 4.297, 11.916], [0.966, 5.933, 9.321], [8.817, 1.258, 11.925], [3.817, 4.456, 11.892], [1.294, 9.87, 9.519], [9.062, 5.129, 12.799], [4.566, 9.791, 5.519], [4.319, 6.324, 6.179], [10.442, 1.346, 12.019], [2.132, 5.684, 10.425], [6.761, 4.276, 22.729], [9.349, 2.523, 23.827], [4.098, 9.525, 23.82], [8.505, 2.426, 15.943], [9.351, 9.522, 23.825], [8.202, 0.776, 24.253], [5.352, 6.024, 22.244], [2.63, 6.025, 22.44], [1.515, 4.276, 22.731], [5.103, 6.069, 20.057], [6.73, 5.913, 18.75], [-0.047, 9.334, 20.166], [9.348, 6.021, 23.826], [5.392, 4.278, 24.204], [6.534, 7.733, 20.611], [1.217, 4.227, 20.589], [0.142, 7.778, 24.193], [9.191, 4.464, 20.035], [3.908, 0.596, 19.947], [1.515, 7.776, 22.723], [3.922, 4.32, 20.41], [8.2, 4.276, 24.255], [4.462, 4.111, 16.033], [0.141, 4.271, 24.201], [4.074, 7.797, 20.03], [1.118, 2.649, 18.494], [-0.058, 6.138, 20.125], [2.452, 0.934, 18.493], [6.483, 0.848, 20.436], [6.764, 7.771, 22.725], [5.498, 6.683, 15.669], [2.628, 2.528, 22.443], [3.944, 8.532, 16.341], [9.066, 9.364, 18.442], [5.212, 10.176, 14.857], [0.103, 2.518, 22.245], [5.103, 2.56, 20.07], [7.882, 6.022, 22.433], [1.183, 7.763, 20.648], [5.349, 2.534, 22.244], [6.765, 0.776, 22.725], [2.628, 9.526, 22.432], [2.566, 4.366, 18.901], [5.391, 0.777, 24.192], [7.781, 0.529, 18.672], [-0.037, 9.845, 16.837], [8.202, 7.768, 24.253], [6.658, 2.732, 15.204], [7.877, 2.527, 22.438], [2.951, 7.779, 24.25], [6.167, 2.886, 18.342], [4.098, 2.527, 23.83], [9.157, 7.75, 20.424], [1.512, 0.775, 22.726], [6.913, 0.721, 16.804], [2.951, 0.774, 24.251], [2.948, 6.794, 14.244], [0.1, 9.527, 22.24], [5.392, 7.776, 24.196], [5.079, 9.443, 20.178], [3.152, 10.275, 15.403], [2.951, 4.279, 24.26], [4.1, 6.026, 23.829], [7.783, 7.679, 18.904], [5.351, 9.521, 22.237], [8.43, 2.432, 19.18], [0.814, 7.975, 16.742], [6.486, 4.122, 20.56], [0.107, 6.021, 22.246], [1.298, 1.059, 20.549], [0.142, 0.771, 24.199], [7.874, 9.523, 22.443], [6.407, 9.364, 18.632], [10.365, 4.675, 13.972], [9.307, 0.581, 20.319], [1.205, 5.828, 18.625], [3.734, 1.723, 15.035], [6.101, 8.964, 16.008], [1.156, 9.86, 18.671], [9.614, 9.41, 15.106], [2.068, 5.322, 16.453], [1.608, 0.458, 16.49], [9.051, 8.116, 12.154], [10.175, 5.828, 15.329], [4.002, 5.728, 18.285], [3.756, 6.17, 16.076], [4.101, 0.492, 17.251], [8.372, 3.955, 17.159], [9.387, 1.088, 17.207], [5.098, 2.252, 16.378], [10.274, 2.47, 20.09], [3.656, 2.697, 18.423], [9.858, 3.079, 14.699], [1.446, 4.749, 13.023], [8.628, 9.122, 13.622], [7.069, 8.533, 14.245], [7.651, 4.206, 18.817], [7.452, 7.937, 16.818], [0.29, 6.345, 16.968], [9.379, 6.498, 18.244]]}, "run_times": ["melt and quench of 2 cells with the learned potential PET-MAD, 64 runs (172 atoms): 2,239 to 7,518 s each on 4 vCPUs (AMD EPYC, Intel Xeon).", "r²SCAN relaxation, 127 runs (172 atoms): 419 to 7,161 s each on 16 vCPUs (AMD EPYC, Intel Xeon).", "HSE06 single point, 3 runs (172 atoms): 728 to 854 s each on 16 vCPUs (AMD EPYC)."]}